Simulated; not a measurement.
{"formula": "AgPtPS2", "space_group": "Cmc2_1", "property": "band gap under pressure", "method": {"name": "r²SCAN, from cells of slightly less and more volume with the shape and atoms relaxed, at 0 K", "program": "dft", "known_error": "In our tests of r²SCAN on nine mostly stiff crystals without moments, the gap's dE/d ln V was on average 1.0 eV from the measured one and its dE/dP 7 meV per GPa, though a soft crystal's error per GPa can be many times that."}, "notes": ["The slopes leave out spin–orbit coupling, which can change them.", "The remaining notes are on the crystal's structure and ground state.", "r²SCAN puts Cu's and Ag's filled d levels too high, so such a compound's gap is typically 0.6 to 1.1 eV too narrow, and can close."], "caution": "Some of these results are doubtful; see the notes after them.", "structure": {"cell": {"a": 3.687, "b": 17.321, "c": 5.755}, "sites": [["Ag", "4a", 0, 0.0349, 0], ["Pt", "4a", 0, 0.311, 0.0117], ["P", "4a", 0, 0.2682, 0.4057], ["S", "4a", 0, 0.1011, 0.6066], ["S", "4a", 0, 0.3645, 0.6268]], "relaxed_in": "r²SCAN", "starting_structure": "a calculated one, made by putting other elements into a structure from the Materials Project or the Crystallography Open Database and relaxing it with the learned potential PET-OMat"}, "values": {"gap_slope_with_pressure_meV_per_GPa": 7.6, "gap_slope_with_log_volume_eV": -0.83, "least_direct_gap_slope_with_log_volume_eV": -1.4, "hydrostatic_bulk_modulus_GPa": 109}, "ground_state": {"method": "r²SCAN", "program": "dft", "energy_above_hull_meV_per_atom": 10, "band_gap_eV": 0.44, "band_gap_with_spin_orbit_eV": 0.48, "magnetic_order": "none"}, "notes_on_the_results": {"notes": ["With 2% less and more volume (steps of 0.02 in ln V), and the shape and atoms relaxed, the pressure changes by +2.31 and −2.07 GPa, which is a bulk modulus of 109 GPa. Each 1% of volume changes a by 0.39%, b by 0.33% and c by 0.29%.", "The r²SCAN gap changes by +18 meV when squeezed and by −16 meV when stretched, so dE/d ln V is −0.83 eV and dE/dP is 7.6 meV per GPa.", "The least direct gap changes by +29 meV when squeezed and by −27 meV when stretched, so its dE/d ln V is −1.40 eV and its dE/dP is 12.8 meV per GPa.", "A slope of under 1 eV in the volume is within the method's error, so even its sign is unsure."]}, "run_times": {"this_property": ["r²SCAN relaxation in a fixed cell, 6 runs (10 atoms, 240 k-points): from 12 s (1 step) to 18 s (5 steps) on 16 vCPUs, summing to 90 s.", "r²SCAN single point with band energies, 3 runs (10 atoms, 120 k-points, bands at 67 k-points): 25 to 27 s each on 4 vCPUs (AMD EPYC), summing to 78 s.", "Together these used 29 vCPU-minutes."]}}